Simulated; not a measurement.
{"formula": "Ti6ON", "space_group": "P-31c", "property": "plasma frequency and Fermi velocity", "method": {"name": "r²SCAN", "program": "The DFT code and BoltzTraP2 26.3.1", "known_error": "In our tests on 28 metals, its plasma frequencies missed the measured ones by 13% in the median and were mostly too high, most of all in the magnets Fe and FeSn, at 1.7 and 2.6 times the measured."}, "notes": ["BoltzTraP2 interpolated the bands from 126 irreducible k-points. The sums over the Fermi surface are at 300 K, without spin–orbit coupling. The plasma frequency is Drude's, unscreened. All electrons are taken to have one mean free path λ, which isn't calculated. Correlations that make electrons heavier are left out."], "values": {"plasma_frequency_eV": 2.16, "rms_fermi_velocity_1e5_m_per_s": 2.27, "resistivity_times_mean_free_path_1e-16_ohm_m2": 24.4, "lowest_plasma_frequency_eV": 1.56, "highest_plasma_frequency_eV": 3.02, "resistivity_times_mean_free_path_along_best_axis_1e-16_ohm_m2": 12.6, "resistivity_times_mean_free_path_along_worst_axis_1e-16_ohm_m2": 45.9}, "structure": {"cell": {"a": 5.15, "c": 9.47}, "sites": [["Ti", "12i", 0.0071, 0.3307, 0.1195], ["O", "2c", "1/3", "2/3", 0.25], ["N", "2a", 0, 0, 0.25]], "relaxed_in": "r²SCAN", "starting_structure": "a calculated one, made by putting other elements into a structure from the Materials Project or the Crystallography Open Database and relaxing it with the learned potential PET-OMat"}, "ground_state": {"method": "r²SCAN", "program": "dft", "energy_above_hull_meV_per_atom": 15, "magnetic_order": "none"}, "notes_on_the_results": {"notes": ["The plasma frequency is 1.56 eV in the ab plane and 3.02 along c, with a root mean square of 2.16.", "The resistivity times λ is 45.9 × 10⁻¹⁶ Ω m² in the ab plane and 12.6 along c, with a harmonic mean of 24.4."]}, "run_times": {"this_property": ["r²SCAN single point with band energies, 3 runs (16 atoms, 320 k-points): from 10 s (bands at 50 k-points) to 24 s (bands at 320 k-points) on 16 vCPUs (AMD EPYC), summing to 46 s.", "BoltzTraP2, band interpolation and Boltzmann transport, 2 runs (16 atoms, 10 bands): 3 s (126 irreducible k-points) and 4 s (50 irreducible k-points) on 4 vCPUs (AMD EPYC).", "Together these used 13 vCPU-minutes."]}}